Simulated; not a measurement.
{"formula": "Co5RhIr4", "space_group": "P-1", "property": "electric field gradients and quadrupole couplings", "method": {"name": "r²SCAN", "program": "dft", "known_error": "These runs use the DFT code's usual PAW data, as the ground state did."}, "notes": ["The gradients are for atoms at rest. Vzz is the tensor's principal value of largest size. A coupling is the size of eQVzz/h, for the isotope's tabulated quadrupole moment Q (Stone, IAEA, INDC(NDS)-0833, 2021). A site's number counts its element's sites in the structure's order.", "Spin–orbit coupling is left out, which can move the gradients at and beside Ir. In our tests it moved some heavy elements' by next to nothing, and Bi's in Bi₂Se₃ by over half.", "The gradients are those of the magnetic state, whose order, uneven filling of the orbitals or slight distortion can give a site a gradient or an asymmetry that the structure's symmetry forbids. Where it makes a site's atoms differ, the largest is given. An NQR line leaves out the hyperfine field of that order, which would split it.", "The remaining notes are on the crystal's structure and ground state.", "r²SCAN puts the magnetic metals Cr, Fe and Co too low in energy beside many of their compounds, so one that has been made can seem unstable, most of all where that element is among its competing phases.", "r²SCAN can give a metal moments that are too large, or that the real one lacks, and can choose the wrong order."], "caution": "Some of these results are doubtful; see the notes after them.", "values": {"sites": {"Co1": {"Vzz_1e21_V_per_m2": 4.76, "asymmetry": 0.14, "isotope": "59Co", "quadrupole_coupling_size_MHz": 48.3, "highest_NQR_line_MHz": 10.3}, "Co2": {"Vzz_1e21_V_per_m2": 4.51, "asymmetry": 0.09, "isotope": "59Co", "quadrupole_coupling_size_MHz": 45.8, "highest_NQR_line_MHz": 9.8}, "Co3": {"Vzz_1e21_V_per_m2": 4.72, "asymmetry": 0.02, "isotope": "59Co", "quadrupole_coupling_size_MHz": 47.9, "highest_NQR_line_MHz": 10.3}, "Rh": {"Vzz_1e21_V_per_m2": 3.81, "asymmetry": 0.01}, "Ir1": {"Vzz_1e21_V_per_m2": 10.7, "asymmetry": 0.27, "Vzz_axis": "at 46° to its shortest bond (to Co)", "isotope": "191Ir", "quadrupole_coupling_size_MHz": 211, "highest_NQR_line_MHz": 107}, "Ir2": {"Vzz_1e21_V_per_m2": 10.4, "asymmetry": 0.28, "Vzz_axis": "at 47° to its shortest bond (to Co)", "isotope": "191Ir", "quadrupole_coupling_size_MHz": 205, "highest_NQR_line_MHz": 104}}}, "structure": {"cell": {"a": 4.412, "b": 5.166, "c": 6.011, "alpha": 76.55, "beta": 74.17, "gamma": 77.29}, "sites": [["Co", "1a", 0, 0, 0], ["Co", "2i", 0.199, 0.8007, 0.5981], ["Co", "2i", 0.3987, 0.6017, 0.2018], ["Rh", "1c", 0, 0.5, 0], ["Ir", "2i", 0.2, 0.3, 0.5994], ["Ir", "2i", 0.4025, 0.1013, 0.1988]], "relaxed_in": "r²SCAN", "starting_structure": "a calculated one from the Alexandria database"}, "ground_state": {"method": "r²SCAN", "program": "dft", "energy_above_hull_meV_per_atom": 73, "magnetic_order": "antiferromagnetic"}, "notes_on_the_results": {"notes": ["By Löwdin's projections in the DFT code, Ir1's d orbitals hold 8.03 electrons, and dxy + dx²−y² − (dxz + dyz)/2 − dz² is −0.07, with z along the axis of Vzz; Ir2's d orbitals hold 8.03 electrons, and dxy + dx²−y² − (dxz + dyz)/2 − dz² is −0.08, with z along the axis of Vzz. These counts move charge from anions to cations, so they compare only between sites with like neighbours, and to about 0.03 electron. A positive imbalance makes Vzz more positive, but uneven p orbitals, which aren't counted, often outweigh it.", "The gradient at Ir1 and Ir2 is less sure than the known error says.", "At Co1, Co2, Co3 and Rh, a coarser mesh of k-points may change the gradient by up to a quarter, or by 0.04 × 10²¹ V/m² where it is small.", "The remaining notes are on the crystal's structure and ground state.", "Against the structure on which the magnetic orders were first compared, the lowest one's relaxation strains the crystal by up to 3.3%."]}, "run_times": {"this_property": ["r²SCAN single point with electric field gradients (20 atoms, 847 k-points, spin-polarised): 12 min on 60 vCPUs (Intel Xeon).", "r²SCAN single point with electric field gradients on a coarser k-mesh as a check (20 atoms, 336 k-points, spin-polarised): 4.6 min on 16 vCPUs (Intel Xeon).", "r²SCAN single point (20 atoms, 384 k-points, spin-polarised): 13 min on 16 vCPUs (Intel Xeon).", "Together these used 17 vCPU-hours."]}}